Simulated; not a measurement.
{"formula": "Ca2CuFeO3Se", "space_group": "P4/nmm", "property": "vacancy", "of": {"defect": "Ca vacancy", "charge": 0}, "method": {"name": "r²SCAN supercell, relaxed in a fixed cell", "program": "dft", "known_error": "In 25 pure metals the vacancy's energy was 0.3 eV from the measured one on average and up to 1.1 eV off, and five vacancies other than O's in compounds with a gap were 0.2 to 1.1 eV too low; no alloy or metallic compound was checked, and of magnetic compounds only two oxides, whose O vacancies were 0.3 and 0.9 eV too high."}, "notes": ["Only the neutral defect was calculated, though in a crystal with a gap a charged one may cost less.", "An element's sites are numbered in the order in which the structure lists them.", "The remaining notes are on the crystal's structure and ground state.", "r²SCAN can choose the wrong magnetic order, or give one to a crystal that really has none."], "caution": "The crystal's structure or ground state is in some doubt; see the notes after the results.", "structure": {"origin_choice": 2, "cell": {"a": 3.835, "c": 15.341}, "sites": [["Ca", "2c", 0.25, 0.25, 0.199], ["Ca", "2c", 0.25, 0.25, 0.4158], ["Cu", "2a", 0.75, 0.25, 0], ["Fe", "2c", 0.25, 0.25, 0.6836], ["O", "2c", 0.25, 0.25, 0.5608], ["O", "4f", 0.75, 0.25, 0.2947], ["Se", "2c", 0.25, 0.25, 0.896]], "relaxed_in": "r²SCAN", "starting_structure": "a calculated one from the Open Quantum Materials Database"}, "values": {"formation_energy_with_its_atom_put_in_its_element_eV": null, "element_as": null, "change_of_net_moment_muB": null}, "ground_state": {"method": "r²SCAN", "program": "dft", "energy_above_hull_meV_per_atom": 11, "magnetic_order": "antiferromagnetic"}, "notes_on_the_results": {"notes": ["Its energy isn't settled. The crystal itself has a lower form, into which the defect lets it relax. With the atom put back, the supercell of 128 atoms relaxes to 2 meV per atom under the crystal, or 0.30 eV in all. There O has moved furthest, by 0.26 Å, and to within 0.1 Å the space group is P-42_1m. In a supercell of 128 atoms that repeats every 10.8 Å, the calculation gave 4.69 eV for the vacancy on Ca2, against fcc Ca (space group Fm-3m). That is after 0.05 eV was taken off, by an estimate, for electrons or holes that crowd the bands. The vacancy is set against the supercell relaxed without it, which lies 0.30 eV under the undistorted crystal. A lone vacancy's energy in this crystal may be very different, so nothing here counts as a value. A learned potential (PET-OMat) finds the crystal itself ready to distort, as DFT does, so DFT started from the undistorted crystal. There was no general search for other minima, and one may be lower. Eight further starting structures for DFT had a new bond between two of the vacancy's anions. One of those gave the lowest form, though those anions moved apart again. Its lead over the other forms may include the crystal's own gain.", "The remaining notes are on the crystal's structure and ground state.", "Without a U, the gap in r²SCAN of a compound with moments on an open d shell can be several times too narrow."]}, "run_times": {"this_property": ["The learned potential PET-OMat, relaxations of a supercell with a vacancy (127 atoms, 2 defect positions): 2.6 min on 16 vCPUs (AMD EPYC).", "r²SCAN relaxation in a fixed cell, 11 runs (8 k-points, spin-polarised): from 2.6 min (127 atoms, 7 steps) to 20 min (127 atoms, 13 steps) on 16 vCPUs, summing to 1.9 h.", "r²SCAN single point, 16 runs (spin-polarised): from 20 s (32 atoms, 32 k-points) to 23 min (127 atoms, 36 k-points) on 16 vCPUs, summing to 85 min.", "Together these used 54 vCPU-hours.", "Its runs, timed or not, include those on the perfect crystal, but not any shared ones behind its element's energy."]}}